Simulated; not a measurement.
{"formula": "BP", "space_group": "F-43m", "property": "sound speeds, the Debye temperature, and rough estimates of the thermal conductivity", "method": {"name": "Christoffel's equation for sound, starting from the crystal as relaxed in optB86b-vdW", "program": "VASP 6.6.1", "run_in": "optB86b-vdW", "by_quantity": ["Debye temperature, longitudinal speed of sound, transverse speed of sound: optB86b-vdW, from the elastic constants"], "in_general": "The elastic constants, from strained cells in the ground state's own method, give the speeds and the Debye temperature. Cahill's model gives the conductivity of a glass, and Slack's formula a rough one for the crystal, with no scattering calculated and the anharmonicity guessed from Poisson's ratio. In our test on 51 measured crystals, with r²SCAN's elastic constants, Slack's was typically off by a factor of 2.6, either way. The ground state's own program gives the stresses. Our own scripts fit the elastic constants to them, and apply the published formulas."}, "structure": {"cell": {"a": 4.545}, "sites": [["B", "4a", 0, 0, 0], ["P", "4c", 0.25, 0.25, 0.25]], "relaxed_in": "optB86b-vdW", "starting_structure": "a measured one from the Crystallography Open Database"}, "values": {"longitudinal_sound_speed_of_a_polycrystal_in_km/s": 11.31, "shear_sound_speed_of_a_polycrystal_in_km/s": 7.39, "Debye_mean_of_the_sound_speeds_in_km/s": 8.08, "highest_sound_speed_in_any_direction_in_km/s": 11.77, "lowest_sound_speed_in_any_direction_in_km/s": 6.68, "acoustic_impedance_of_a_polycrystal_in_MRayl": 33.4, "Debye_temperature_from_the_elastic_constants_in_K": 1058, "least_lattice_thermal_conductivity_at_300_K_by_Cahill's_model_in_W/(m_K)": 1.64, "lattice_thermal_conductivity_at_300_K_by_Slack's_formula_in_W/(m_K)": 365.6}, "notes_on_the_results": {"notes": ["Sound, from the elastic constants by VASP's optB86b-vdW: in a polycrystal 11.31 km/s lengthwise and 7.39 in shear, from a bulk modulus of 163 GPa, a shear modulus of 162 GPa and a density of 2.96 g/cm³. Its acoustic impedance is 33.4 MRayl.", "The three waves' speeds in km/s are 10.71, 7.91 and 7.91 along a. Over all directions they range from 6.68 to 11.77.", "Debye temperature: 1058 K, from a mean speed of 8.08 km/s, which is over the single crystal's directions and weights the slowest waves most.", "Cahill's model gives 1.64 W/(m K) at 300 K for the conductivity that its lattice would have as a glass, which is roughly the least that it could have.", "Slack's formula gives 370 W/(m K) at 300 K, for 2 atoms in the primitive cell and a Grüneisen parameter of 1.05, which is only guessed from Poisson's ratio, 0.13. No scattering of phonons was calculated."]}, "run_times": {"this_calculation": ["The learned potential PET-OMat, finite-difference Hessian to precondition DFT's relaxation, 2 runs (2 atoms): 10 s each on 4 vCPUs (AMD EPYC).", "VASP, optB86b-vdW relaxation in a fixed cell for the elastic constants, 2 runs (2 atoms, 9×9×9 k-mesh, 2 steps): 15 to 20 s each on 16 vCPUs (AMD EPYC).", "Together these used 11 vCPU-minutes."]}}